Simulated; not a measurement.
{"formula": "La3Au4Ga2", "space_group": "C2/m", "property": "Bader charges", "method": {"name": "r²SCAN, with Bader's analysis of the density", "program": "our DFT code", "known_error": "In our tests on over 100 crystals, our DFT code's and VASP's mean charges of an element differed by 0.01 e in the median, and by about 0.3 e at most, in perchlorates, where our DFT code's match a calculation with all the electrons."}, "notes": ["Sites are numbered by element in the order of the structure's list, and are given only where an element's atoms differ by 0.05 e or more.", "A Bader charge is not an oxidation state: in a salt it's usually smaller, and in an alloy it also counts how the atoms share the space.", "Our own script averages the atoms' charges, and gives any maximum of the density on a bond between two like atoms of a non-metal or metalloid to those atoms.", "Electrons between the atoms, as in an electride, count as an atom's unless the density has a maximum there.", "The values leave out spin–orbit coupling."], "values": {"mean_charges_e": {"La": 1.6, "Au": -1.16, "Ga": -0.08}, "charges_of_unlike_sites_e": {"La1": 1.65, "La2": 1.57, "Au1": -1.22, "Au2": -1.1}, "mean_basin_volumes_Å3": {"La": 21.9, "Au": 27.3, "Ga": 19.0}}, "structure": {"cell": {"a": 11.171, "b": 4.634, "c": 8.902, "beta": 112.34}, "sites": [["La", "2a", 0, 0, 0], ["La", "4i", 0.3493, 0, 0.3214], ["Au", "4i", 0.0814, 0, 0.401], ["Au", "4i", 0.2853, 0, 0.9343], ["Ga", "4i", 0.3616, 0, 0.6905]], "relaxed_in": "r²SCAN", "starting_structure": "a calculated one from the Alexandria database"}, "ground_state": {"method": "r²SCAN", "program": "our DFT code", "energy_above_hull_meV_per_atom": 17, "magnetic_order": "none"}, "run_times": {"this_property": ["Our DFT code, r²SCAN single point with Bader charges (9 atoms, 480 k-points): 21 s on 16 vCPUs (AMD EPYC)."]}}